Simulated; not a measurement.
{"formula": "La2AsS", "space_group": "P4/mmm", "property": "plasma frequency and Fermi velocity", "method": {"name": "r²SCAN+rVV10", "program": "The DFT code and BoltzTraP2 26.3.1", "known_error": "In our tests on 28 metals, its plasma frequencies missed the measured ones by 13% in the median and were mostly too high, most of all in the magnets Fe and FeSn, at 1.7 and 2.6 times the measured."}, "notes": ["BoltzTraP2 interpolated the bands from 180 irreducible k-points. The sums over the Fermi surface are at 300 K, without spin–orbit coupling. The plasma frequency is Drude's, unscreened. All electrons are taken to have one mean free path λ, which isn't calculated. Correlations that make electrons heavier are left out."], "values": {"plasma_frequency_eV": 4.1, "rms_fermi_velocity_1e5_m_per_s": 6.9, "resistivity_times_mean_free_path_1e-16_ohm_m2": 20.6, "lowest_plasma_frequency_eV": 4.03, "highest_plasma_frequency_eV": 4.24, "resistivity_times_mean_free_path_along_best_axis_1e-16_ohm_m2": 20.0, "resistivity_times_mean_free_path_along_worst_axis_1e-16_ohm_m2": 20.9}, "structure": {"cell": {"a": 4.265, "c": 6.019}, "sites": [["La", "1a", 0, 0, 0], ["La", "1d", 0.5, 0.5, 0.5], ["As", "1b", 0, 0, 0.5], ["S", "1c", 0.5, 0.5, 0]], "relaxed_in": "r²SCAN+rVV10", "starting_structure": "a calculated one from the Alexandria database"}, "ground_state": {"method": "r²SCAN+rVV10", "program": "dft", "energy_above_hull_meV_per_atom": 4, "magnetic_order": "none"}, "notes_on_the_results": {"notes": ["The plasma frequency is 4.03 eV in the ab plane and 4.24 along c, with a root mean square of 4.10. On their own k-mesh, these sums have 0.37 states per eV and atom at the Fermi level.", "The resistivity times λ is 20.9 × 10⁻¹⁶ Ω m² in the ab plane and 20.0 along c, with a harmonic mean of 20.6."]}, "run_times": {"this_property": ["r²SCAN+rVV10 single point with band energies, 3 runs (4 atoms, 392 k-points): from 6 s (bands at 180 k-points) to 9 s (bands at 320 k-points) on 4 vCPUs (AMD EPYC), summing to 22 s.", "BoltzTraP2, band interpolation and Boltzmann transport, 2 runs (4 atoms, 2 bands): 5 s (75 irreducible k-points) and 5 s (180 irreducible k-points) on 4 vCPUs (AMD EPYC).", "Together these used 2.1 vCPU-minutes."]}}